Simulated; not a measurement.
{"step": "NH3* → NH2* + H*", "covered_by": "F*, 12 in the cell, or 11.8 a nm²", "face": "Ru(0001)", "about": "Part of a network of reactions for the thermal atomic layer deposition of Ru on itself. The slab was cut from the crystal at rev-vdW-DF2's lattice (a = 2.711, c = 4.276 Å), and is 6.4 Å thick, with its lowest 50% of atoms held. In rev-vdW-DF2's tests of this slab with Cl, CO and an adatom, a finer k-mesh than the energies' moved an energy of adsorption by up to 0.01 eV (0.5%), a wider cell (where the site was the same) by 0.01 eV (0.6%), and more held layers by 0.07 eV (3.3%), where the percentages are of those energies' mean size.", "method": "Plane-wave PAW DFT in our DFT code. rev-vdW-DF2 made the structures and vibrations, from starts that learned potentials proposed, and r²SCAN+rVV10, optB88-vdW and RPBE are single points on those structures. optB88-vdW is close kin to rev-vdW-DF2, so their agreement shows little. RPBE has no dispersion, so it binds large fragments too weakly, to the slab and to each other. A star marks what is adsorbed. Energies are electronic, with no zero-point energy unless they say so. PET-MAD ran with D3 dispersion. The slab is Ru64, with its lowest 32 atoms held, in a cell of 1.02 nm² by 22.5 Å, with a dipole correction. Its k-mesh is 2×2 shifted for structures and 3×3 shifted for energies, which are extrapolated from a Gaussian smearing of 0.2 eV. Each energy had a search for lower electronic states. rev-vdW-DF2's also tested for a magnet, and the other methods have spin only where it found one. In a bond or a structure the slab's atoms are marked (s) and the layer's (l), and z is from the slab's highest atom under the layer alone. Atoms count as bonded within 1.22 times the sum of their covalent radii plus 0.1 Å, and hollows of different stacking aren't told apart. Wavenumbers are with the slab held still, so by the reduced mass the stretch of a bond to one of its atoms is too low, by up to about half where that atom is much the lighter. The layer is held still too, so the stretch of a heavy atom's bond to one of its light atoms can be several times too low. The layer's copies are spectators, and whatever the equation names is added to them. Every structure has that same count, which stay whole on the slab but are arranged anew, and its energy is taken against the layer alone, as its own search arranged it, which needn't be the lowest way. What is added can squeeze the spectators into the rest of a small cell, which can cost more than on a wide face at this coverage. Only a metal atom that is added, bare or in a complex, may bond to spectators, and not if one of its ligands is their like. Any other bond to one counts as another species, and so as another step. Whether such a layer would form, or last at a process's temperature, isn't tested here. Each reactant and product is at its lowest found, in a cell of its own with the whole layer.", "the_layer_alone_in_rev-vdW-DF2": {"copies_by_their_bonds": {"F to 3 Ru": 8, "F to 1 Ru": 4}}, "search": "The learned potential PET-MAD began 18 scans and 40 guesses with the bonds half made, tried tops in 112 further arrangements of the spectators, and refined the lowest. DFT tried 3 of its lowest paths, and a lower one may exist. Moves between sites, of the spectators too, are taken to be faster than the step.", "known_errors": ["Against 15 barriers of small molecules on Ru, Rh, Ir and NiAl, derived from measurements (three are those of functionals that match molecular beams, one of them RPBE), the mean absolute error was 0.41 eV (46% of the mean size) in rev-vdW-DF2, 0.50 (55%) in r²SCAN+rVV10, 0.35 (39%) in optB88-vdW and 0.16 (18%) in RPBE. On average rev-vdW-DF2 put the 7 from the gas 0.56 eV (77%) too low, the 5 splittings on the surface 0.29 eV (31%) too low and the 3 recombinations 0.28 eV (22%) too high. In rev-vdW-DF2, 29 differences between them of over 0.2 eV (0.87 on average) were 58% off, and 86% had the right sign. So rev-vdW-DF2 missed our pass mark (0.2 eV and 25%, with differences under 50% off and 85% right in sign). RPBE met it. Trends between faces are barely tested. No measured case had a halogen, a precursor or a large ligand, or was on Mo or a silicide.", "That check is of clean faces. Among spectators only two values were checked, water's binding among O on Ru and CO's barrier to burning among O on Rh (with 0.44 of a layer, against the measured 0.5), and the mean absolute error was 0.18 eV (20% of the mean size) in rev-vdW-DF2, 0.33 (37%) in r²SCAN+rVV10, 0.18 (21%) in optB88-vdW and 0.27 (30%) in RPBE. These are too few for a pass.", "A lower arrangement may exist. A fragment that is no step's reactant has seldom had such a start.", "Of 161 random states and tops on covered faces, a search twice as long from another seed found one lower by over 0.1 eV for 29 (18%), by 1.12 eV at most, and only a higher one for 25. It found one for 1 of the 2 that had none.", "In 14 random cases with no spin in the narrower cells, VASP's r²SCAN+rVV10 gave the saddles' heights over their two ends within 0.008 eV of this program's on average (1.0% of their mean size), and 0.04 eV at worst."], "outcome": "The top is a saddle that was converged on DFT's forces, with a negative curvature along its mode. DFT relaxations from its two sides gave the structures before and after it. Those could stop at 0.05 eV/Å, so either may be a shelf and no true minimum.", "top_above_the_reactants_eV": {"covered": {"rev-vdW-DF2": 2.52, "r²SCAN+rVV10": 2.45, "optB88-vdW": 2.64, "RPBE": 2.75, "range": "0.30 eV, 12% of their mean size (0.19 eV without RPBE)"}, "clean": {"rev-vdW-DF2": 1.21, "r²SCAN+rVV10": 1.24, "optB88-vdW": 1.27, "RPBE": 1.36}}, "top_above_the_free_molecule_eV": {"covered": {"rev-vdW-DF2": 0.36, "r²SCAN+rVV10": 0.24, "optB88-vdW": 0.48, "RPBE": 1.32, "range": "1.08 eV, 180% of their mean size (0.24 eV without RPBE)", "signs": "agree"}, "clean": {"rev-vdW-DF2": 0.03, "r²SCAN+rVV10": -0.06, "optB88-vdW": 0.1, "RPBE": 0.72}}, "top_above_the_products_eV": {"covered": {"rev-vdW-DF2": 0.86, "r²SCAN+rVV10": 0.79, "optB88-vdW": 0.83, "RPBE": 0.88, "range": "0.09 eV, 11% of their mean size (0.07 eV without RPBE)"}, "clean": {"rev-vdW-DF2": 1.39, "r²SCAN+rVV10": 1.48, "optB88-vdW": 1.39, "RPBE": 1.38}}, "reaction_energy_eV": {"covered": {"rev-vdW-DF2": 1.66, "r²SCAN+rVV10": 1.66, "optB88-vdW": 1.81, "RPBE": 1.87, "range": "0.21 eV, 12% of their mean size (0.15 eV without RPBE)", "signs": "agree"}, "clean": {"rev-vdW-DF2": -0.18, "r²SCAN+rVV10": -0.24, "optB88-vdW": -0.12, "RPBE": -0.01}}, "rise_of_the_top_from_the_clean_face_eV": {"rev-vdW-DF2": 0.33, "r²SCAN+rVV10": 0.3, "optB88-vdW": 0.37, "RPBE": 0.6, "range": "0.30 eV, 75% of their mean size (0.07 eV without RPBE)", "signs": "agree"}, "rates": {"about": "By transition-state theory, at kT/h over the highest in free energy of the top and the two sides, with no tunnelling, diffusion or count of equivalent paths. Where two fragments meet, a constant is per site, and is to be multiplied by both coverages. The adsorbate's atoms vibrate harmonically on a rigid slab, with imaginary modes and those under 50 cm⁻¹ raised to that, which understates the entropy of what is loosely bound. They leave out the layer's own vibrations and the entropy of its arrangements.", "°C": [200, 300, 400], "forward": {"rev-vdW-DF2_zero_point_change_to_the_top_eV": -0.18, "rev-vdW-DF2_prefactor_over_the_top_at_300_°C_per_s": "2.9e+12", "log10_rate_constant_per_s": {"rev-vdW-DF2": [-12.5, -8.1, -5.1], "r²SCAN+rVV10": [-11.7, -7.5, -4.5], "optB88-vdW": [-13.8, -9.2, -6.0], "RPBE": [-15.0, -10.2, -6.8], "range": [3.3, 2.7, 2.3], "range_without_RPBE": [2.1, 1.7, 1.5]}}, "backward": {"rev-vdW-DF2_zero_point_change_to_the_top_eV": -0.03, "rev-vdW-DF2_prefactor_over_the_top_at_300_°C_per_s": "1.3e+13", "log10_rate_constant_per_s": {"rev-vdW-DF2": [4.2, 5.8, 6.9], "r²SCAN+rVV10": [5.0, 6.4, 7.5], "optB88-vdW": [4.5, 6.1, 7.2], "RPBE": [4.0, 5.7, 6.8], "range": [1.0, 0.7, 0.7], "range_without_RPBE": [0.8, 0.6, 0.6]}}, "from_the_gas": {"about": "Of an ideal gas that is trapped at every collision, and then either leaves or takes this step, on 15 sites a nm². It assumes a free way to where the path begins, which may be a ready hole in the layer, so the real chance may be orders of magnitude lower.", "collisions_per_site_and_s_at_10_Pa": [20000.0, 18000.0, 16000.0], "log10_chance_per_collision_if_the_way_in_is_free": {"rev-vdW-DF2": [-7.2, -6.6, -6.1], "r²SCAN+rVV10": [-5.9, -5.5, -5.3], "optB88-vdW": [-8.5, -7.7, -7.0], "RPBE": [-17.5, -15.1, -13.4], "range": [11.6, 9.6, 8.1], "range_without_RPBE": [2.6, 2.2, 1.7]}}}, "in_rev-vdW-DF2": {"apart": {"NH3*": "N to 1 Ru", "H*": "H to 3 Ru", "NH2*": "N to 2 Ru"}, "along_the_path": {"before": {"eV_against_the_top_on_the_structures_mesh": -2.06, "parting_N1–H4_Å": 1.03, "bonded": "N to 1 Ru"}, "top": {"eV_against_the_top_on_the_structures_mesh": 0.0, "parting_N1–H4_Å": 1.52, "bonded": "N to 2 Ru; H to 1 Ru"}, "after": {"eV_against_the_top_on_the_structures_mesh": -0.71, "parting_N1–H4_Å": 2.37, "bonded": "N to 2 Ru; H to 3 Ru"}}, "at_the_top": {"bonds_to_the_slab_Å": {"N1–Ru(s)": [2.09, 2.15], "H4–Ru(s)": [1.66]}, "own_bonds_Å": {"N1–H2": 1.04, "N1–H3": 1.04}, "bader_charge_e": 0.14, "bader_charges_e": {"N1": -0.99, "H2": 0.48, "H3": 0.48, "H4": 0.18}, "work_function_eV": {"the_layer_alone": 7.5, "with_it": 7.06}, "wavenumbers_cm-1": "1089i 317 352 500 570 803 956 1066 1403 1783 3116 3224", "to_the_nearest_spectators_Å": ["H2–F(l) 1.77", "H3–F(l) 1.79", "H4–F(l) 2.22"], "structure_Å": "N1 0.00 0.00 1.76; H2 -0.71 -0.55 2.28; H3 0.59 0.62 2.36; H4 1.35 -0.63 1.46; Ru(s) 0.61 -1.20 0.09; Ru(s) -0.67 1.01 0.06; F(l) -2.05 -1.63 1.86; F(l) 2.12 1.40 1.88; F(l) 3.40 -1.38 1.89"}}, "run_times": ["a search for a fragment's layers with the learned potential PET-MAD (88 atoms): 1,569 s on 16 vCPUs (AMD EPYC).", "anneals by molecular dynamics, and relaxations with a learned potential, and not DFT (76 atoms): 120 s on one shared H100.", "relaxations with a learned potential, and not DFT (76 atoms): 2 s on one shared H100.", "rev-vdW-DF2 relaxation of a slab in our DFT code, 4 runs (76 atoms): 44 to 110 s each on 16 vCPUs (AMD EPYC).", "rev-vdW-DF2 single point on a slab in our DFT code, with a search for lower electronic states, 3 runs (76 to 80 atoms): 32 to 321 s each on 16 vCPUs (AMD EPYC, Intel Xeon).", "a search for a fragment's poses with the learned potential PET-MAD (68 atoms): 71 s on 16 vCPUs (AMD EPYC).", "a search for a step's saddles with the learned potential PET-MAD, 2 runs (68 to 80 atoms): 505 to 2,619 s each on 16 vCPUs (AMD EPYC).", "a search for a fragment's poses among spectators with the learned potential PET-MAD (80 atoms): 202 s on 16 vCPUs (AMD EPYC).", "rev-vdW-DF2 search for a saddle and its ends in our DFT code, with the learned potential PET-MAD choosing the steps (80 atoms): 680 s on 16 vCPUs (AMD EPYC).", "r²SCAN+rVV10 single point on a slab in our DFT code, with a search for lower electronic states, 2 runs (76 to 80 atoms): 122 to 401 s each on 16 vCPUs (AMD EPYC, Intel Xeon).", "optB88-vdW single point on a slab in our DFT code, with a search for lower electronic states, 2 runs (76 to 80 atoms): 39 to 49 s each on 16 vCPUs (AMD EPYC).", "RPBE single point on a slab in our DFT code, with a search for lower electronic states, 2 runs (76 to 80 atoms): 35 to 37 s each on 16 vCPUs (AMD EPYC).", "rev-vdW-DF2 force constants of an adsorbate by finite differences in our DFT code (80 atoms): 311 s on 16 vCPUs (AMD EPYC)."]}